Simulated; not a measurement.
{"formula": "Sr2CaV2O8", "space_group": "R-3m", "property": "effective masses", "method": {"name": "r²SCAN without spin–orbit coupling or phonons, as the bare bands' conductivity masses, averaged over each edge's carriers at 300 K", "program": "The DFT code and BoltzTraP2 26.3.1", "known_error": "In our tests against HSE06 with spin–orbit coupling, r²SCAN's mean masses were 8% off for the electrons of 12 semiconductors and 13% off for the holes of nine, which were mostly too light."}, "notes": ["A carrier's mass is the harmonic mean over directions.", "The distance to the next band is the least at one k-point, among the states within 0.1 eV of the edge.", "Coordinates of k are in the reciprocal axes of the conventional cell.", "The remaining notes are on the crystal's structure and ground state.", "In our tests on thirteen oxides of pentavalent V, the gap in r²SCAN was from 13% narrower than the measured one to 30% wider, and more often wider."], "values": {"electron_mass_mₑ": 2.6, "electron_masses_by_direction_mₑ": {"in the ab plane": 2.6, "along c": 2.4}, "electron_density_of_states_mass_mₑ": 5.0, "effective_density_of_conduction_states_at_300_K_per_cm3": 2.8e+20, "conduction_bottom_at": "zone-boundary point k = (0.5, 0, 0.5)", "distance_to_the_next_conduction_band_eV": 0.23, "hole_mass_mₑ": 2.8, "hole_masses_by_direction_mₑ": {"in the ab plane": 2.2, "along c": 5.5}, "hole_density_of_states_mass_mₑ": 5.8, "effective_density_of_valence_states_at_300_K_per_cm3": 3.5e+20, "valence_top_at": "Γ", "distance_to_the_next_valence_band_eV": 0.0}, "structure": {"cell": {"a": 5.592, "c": 19.776}, "sites": [["Sr", "6c", 0, 0, 0.1997], ["Ca", "3a", 0, 0, 0], ["V", "6c", 0, 0, 0.4033], ["O", "6c", 0, 0, 0.3187], ["O", "18h", 0.1657, 0.8343, 0.0982]], "relaxed_in": "r²SCAN", "starting_structure": "a calculated one from the Open Quantum Materials Database"}, "ground_state": {"method": "r²SCAN", "program": "dft", "energy_above_hull_meV_per_atom": 18, "magnetic_order": "none"}, "run_times": {"this_property": ["r²SCAN single point with band energies, 2 runs (13 atoms, 4×4×4 k-mesh): 12 s (bands at 40 k-points) and 14 s (bands at 54 k-points) on 4 vCPUs (AMD EPYC).", "r²SCAN single point with band energies, 4 runs (13 atoms, 4×4×4 k-mesh): from 9 s (bands at 219 k-points) to 18 s (bands at 320 k-points) on 16 vCPUs, summing to 49 s.", "BoltzTraP2, band interpolation and Boltzmann transport (13 atoms, 10 bands, 537 irreducible k-points): 25 s on 4 vCPUs (Intel Xeon).", "Together these used 16 vCPU-minutes."]}}